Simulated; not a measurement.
{"formula": "LaAu5In", "space_group": "I-4m2", "property": "electric field gradients and quadrupole couplings", "method": {"name": "r²SCAN", "program": "dft", "known_error": "These runs use's own PAW data, which differ from the ground state's."}, "notes": ["The gradients are for atoms at rest. Vzz is the tensor's principal value of largest size. A coupling is the size of eQVzz/h, for the isotope's tabulated quadrupole moment Q (Stone, IAEA, INDC(NDS)-0833, 2021). A site's number counts its element's sites in the structure's order.", "Spin–orbit coupling is left out, which can move the gradients at and beside Au and In. In our tests it moved some heavy elements' by next to nothing, and Bi's in Bi₂Se₃ by over half."], "caution": "Some of these results are doubtful; see the notes after them.", "values": {"sites": {"La": {"Vzz_1e21_V_per_m2": -3.49, "asymmetry": 0.0, "isotope": "139La", "quadrupole_coupling_size_MHz": 17.4, "highest_NQR_line_MHz": 3.72}, "Au1": {"Vzz_1e21_V_per_m2": 4.15, "asymmetry": 0.0, "Vzz_axis": "along c (towards a neighbouring In)", "isotope": "197Au", "quadrupole_coupling_size_MHz": 54.9, "highest_NQR_line_MHz": 27.4}, "Au2": {"Vzz_1e21_V_per_m2": 8.72, "asymmetry": 0.73, "Vzz_axis": "at right angles to c (towards a neighbouring La)", "isotope": "197Au", "quadrupole_coupling_size_MHz": 115, "highest_NQR_line_MHz": 62.6}, "In": {"Vzz_1e21_V_per_m2": -5.54, "asymmetry": 0.0, "isotope": "115In", "quadrupole_coupling_size_MHz": 103, "highest_NQR_line_MHz": 17.2}}}, "structure": {"cell": {"a": 7.246, "c": 5.486}, "sites": [["La", "2a", 0, 0, 0], ["Au", "2c", 0, 0.5, 0.25], ["Au", "8g", 0.3064, 0.3064, 0], ["In", "2d", 0, 0.5, 0.75]], "relaxed_in": "r²SCAN", "starting_structure": "a calculated one, made by putting other elements into a structure from the Materials Project or the Crystallography Open Database and relaxing it with the learned potential PET-OMat"}, "ground_state": {"method": "r²SCAN", "program": "dft", "energy_above_hull_meV_per_atom": 0, "magnetic_order": "none"}, "notes_on_the_results": {"notes": ["At Au1, a coarser mesh of k-points changes the gradient by 7%.", "By Löwdin's projections in the DFT code, Au1's d orbitals hold 9.73 electrons, and dxy + dx²−y² − (dxz + dyz)/2 − dz² is +0.07, with z along the axis of Vzz; Au2's d orbitals hold 9.68 electrons, and dxy + dx²−y² − (dxz + dyz)/2 − dz² is +0.01, with z along the axis of Vzz. These counts move charge from anions to cations, so they compare only between sites with like neighbours, and to about 0.03 electron. A positive imbalance makes Vzz more positive, but uneven p orbitals, which aren't counted, often outweigh it.", "The gradient at Au1 and Au2 is less sure than the known error says. Those of linear gold(I) were 11 to 38% too small, and those of square-planar gold(III) up to 1.9 mm/s off, most of all where the measured one is near zero.", "At La and In, a coarser mesh of k-points may change the gradient by up to a quarter, or by 0.04 × 10²¹ V/m² where it is small."]}, "run_times": {"this_property": ["r²SCAN single point with electric field gradients (7 atoms, 2,916 k-points): 2.7 min on 4 vCPUs (Intel Xeon).", "r²SCAN single point with electric field gradients on a coarser k-mesh as a check (7 atoms, 1,372 k-points): 34 s on 4 vCPUs (Intel Xeon).", "r²SCAN single point (7 atoms, 9×9×9 k-mesh): 32 s on 4 vCPUs (AMD EPYC).", "Together these used 15 vCPU-minutes."]}}